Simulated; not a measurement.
{"series": "About 12 foreign atoms per nm² between two crystals of Mo(110)", "what_changes": "their element", "about": "These values are gathered from the members' own records, and the series may have further members that aren't given here. A pair of members is compared in the methods that have both. The methods disagree on it if two put it in opposite orders, each by more than any stated margin, and it's otherwise too close to tell if one is within that margin. Signs are counted likewise. A percentage is null where the mean size is within the margin. Agreement between methods doesn't show that they're right.", "quantities": [{"quantity": "the specific resistance at 300 K, in fΩ m²", "methods_and_checks": ["Landauer transmission at zero bias between perfect leads, by plane-wave DFT, with every method on one structure. The value is 1/G − (1/G₁ + 1/G₂)/2, where G₁ and G₂ are the ballistic conductances of the two leads alone. A join with foreign atoms is in the lowest form that was found with the conductors' faces free to rearrange, and not as a process would leave it. Leads of one conductor are aligned or twinned, so their clean join has no ordinary grain boundary and little or no resistance, whereas two conductors' has its own. Its values can differ twofold between nearly tied forms, or between repeats. This method missed its lab check. On sharp joins of 27 pairs of elemental metals, the main method differed from the resistances measured in cold, mostly sputtered multilayers by a factor of 1.8 on average, with 16 too high, and several off by over threefold. A magnet counted by a quarter of the sum of its two spins' resistances. Without the 4 pairs that mix most in those samples the mean factor was 1.6. Where two pairs' measurements differ by over 75%, it ordered them rightly 83% of the time. Through a layer of h-BN it was many orders of magnitude under the one measurement, whose transferred sheet may not have been in clean contact. We found no usable measurement for a conducting liner, a residue or a compound's join."], "members": [{"member": "B", "note": "It has 12.5 per nm². The given form has 2 fewer of the conductor's atoms than two perfect faces. That takes diffusion, so a real interface needn't reach it. From the bottom up, the repeat's layers of atoms around the B are 8 Mo / 8 Mo / 3 B / 6 Mo + 1 B / 3 B / 8 Mo / 8 Mo, with 2.2, 1.5, 0.9, 0.9, 1.5 and 2.2 Å between their mean heights. Those foreign atoms have 5 bonds to each other. The plane there that the fewest bonds between the leads' atoms cross has 65% as many as in the lower crystal, counting a bond as fading from 2.81 to 3.14 Å. Other forms, in r²SCAN: 0.846 (0.01 J/m² higher).", "r²SCAN": 0.767, "PBEsol": 0.729, "LAK": 0.815}, {"member": "C", "note": "It has 12.5 per nm². From the bottom up, the repeat's layers of atoms around the C are 8 Mo / 8 Mo / 2 C / 8 Mo / 5 C / 8 Mo / 8 Mo, with 2.3, 1.2, 1.2, 1.3, 1.3 and 2.3 Å between their mean heights. The plane there that the fewest bonds between the leads' atoms cross has 39% as many as in the lower crystal, counting a bond as fading from 2.81 to 3.14 Å. Other forms, in r²SCAN: 1.31 (0.04 J/m² higher) and 1.52 (0.04 J/m² higher).", "r²SCAN": 1.38, "PBEsol": 1.29, "LAK": 1.49}, {"member": "Cl", "note": "It has 12.5 per nm². From the bottom up, the repeat's layers of atoms around the Cl are 8 Mo / 8 Mo / 3 Cl / 4 Cl / 8 Mo / 8 Mo, with 2.2, 1.9, 3.0, 2.0 and 2.2 Å between their mean heights. One plane there is crossed by no bond of under 3.14 Å between the leads' atoms. In r²SCAN, PBEsol and LAK: under 1% of the channels pass, so this is tunnelling, for which the method gives only trends and orders of magnitude. Other forms, in r²SCAN: 313 (0.01 J/m² higher) and 280 (0.01 J/m² higher).", "r²SCAN": 196.0, "PBEsol": 149.0, "LAK": 202.0}, {"member": "F", "note": "It has 12.5 per nm². From the bottom up, the repeat's layers of atoms around the F are 8 Mo / 8 Mo / 1 F / 6 Mo / 5 F / 6 Mo / 1 F / 8 Mo / 8 Mo, with 2.2, 1.5, 0.7, 1.3, 1.3, 0.7, 1.5 and 2.2 Å between their mean heights. The plane there that the fewest bonds between the leads' atoms cross has 24% as many as in the lower crystal, counting a bond as fading from 2.81 to 3.14 Å. Other forms, in r²SCAN: 1.62 (0.00 J/m² higher) and 1.55 (0.01 J/m² higher)."}, {"member": "H", "note": "It has 12.5 per nm². From the bottom up, the repeat's layers of atoms around the H are 8 Mo / 8 Mo / 2 H / 7 Mo + 5 H (over 1.6 Å) / 8 Mo / 8 Mo, with 2.2, 1.1, 1.4, 2.0 and 2.2 Å between their mean heights. The plane there that the fewest bonds between the leads' atoms cross has 85% as many as in the lower crystal, counting a bond as fading from 2.81 to 3.14 Å. Other forms, in r²SCAN: 0.363 (0.01 J/m² higher) and 0.347 (0.01 J/m² higher).", "r²SCAN": 0.348, "PBEsol": 0.32, "LAK": 0.385}, {"member": "N", "note": "It has 12.5 per nm². From the bottom up, the repeat's layers of atoms around the N are 8 Mo / 8 Mo / 7 N / 8 Mo / 8 Mo, with 2.2, 1.4, 1.4 and 2.2 Å between their mean heights. The plane there that the fewest bonds between the leads' atoms cross has 45% as many as in the lower crystal, counting a bond as fading from 2.81 to 3.14 Å. Other forms, in r²SCAN: 1.45 (0.02 J/m² higher) and 1.39 (0.03 J/m² higher).", "r²SCAN": 1.26, "PBEsol": 1.18}, {"member": "S", "note": "It has 12.5 per nm². From the bottom up, the repeat's layers of atoms around the S are 8 Mo / 8 Mo / 4 S / 2 S / 7 Mo + 1 S / 8 Mo / 8 Mo, with 2.2, 1.8, 0.7, 1.7, 2.1 and 2.2 Å between their mean heights. One plane there is crossed by no bond of under 3.14 Å between the leads' atoms. Other forms, in r²SCAN: 1.86 (0.05 J/m² higher) and 1.98 (0.09 J/m² higher).", "r²SCAN": 2.14, "PBEsol": 1.91, "LAK": 2.41}, {"member": "Si", "note": "It has 12.5 per nm². From the bottom up, the repeat's layers of atoms around the Si are 8 Mo / 6 Mo + 2 Si / 5 Mo + 3 Si / 6 Mo + 2 Si / 8 Mo, with 2.2, 2.1, 2.1 and 2.2 Å between their mean heights. The plane there that the fewest bonds between the leads' atoms cross has 48% as many as in the lower crystal, counting a bond as fading from 2.81 to 3.14 Å. Other forms, in r²SCAN: 2.03 (0.06 J/m² higher) and 1.61 (0.07 J/m² higher).", "r²SCAN": 1.52, "PBEsol": 1.4, "LAK": 1.67}]}, {"quantity": "the least work of separation that was found, with the foreign atoms free to take either face, in J/m²", "methods_and_checks": ["Plane-wave DFT, at 0 K, with the other methods as single points. A join with foreign atoms is in the lowest form that was found with the conductors' faces free to rearrange, and not as a process would leave it. Leads of one conductor are aligned or twinned, so their clean join has no ordinary grain boundary and little or no resistance, whereas two conductors' has its own. Its values can differ twofold between nearly tied forms, or between repeats. The work of separation is the least that was found for a cut at the join, with the foreign atoms free to take any place on either face, so a fast crack may need more. The leads' atoms only relax after each such move, though that can rebuild a face. None comes from or goes to the bulk on parting, so the faces keep any vacancies of the join. Works of adhesion missed our lab check, on 12 similar pairs, nearly all with Cu. Clean cells at 0 K differed from the measurements, most of which were made hot, by 99% of their size on average (10 too high)."], "members": [{"member": "B", "note": "It has 12.5 per nm². The given form has 2 fewer of the conductor's atoms than two perfect faces. That takes diffusion, so a real interface needn't reach it. From the bottom up, the repeat's layers of atoms around the B are 8 Mo / 8 Mo / 3 B / 6 Mo + 1 B / 3 B / 8 Mo / 8 Mo, with 2.2, 1.5, 0.9, 0.9, 1.5 and 2.2 Å between their mean heights. Those foreign atoms have 5 bonds to each other. The plane there that the fewest bonds between the leads' atoms cross has 65% as many as in the lower crystal, counting a bond as fading from 2.81 to 3.14 Å.", "r²SCAN": 5.21, "PBEsol": 5.55, "RPBE": 4.57}, {"member": "C", "note": "It has 12.5 per nm². From the bottom up, the repeat's layers of atoms around the C are 8 Mo / 8 Mo / 2 C / 8 Mo / 5 C / 8 Mo / 8 Mo, with 2.3, 1.2, 1.2, 1.3, 1.3 and 2.3 Å between their mean heights. The plane there that the fewest bonds between the leads' atoms cross has 39% as many as in the lower crystal, counting a bond as fading from 2.81 to 3.14 Å. On parting, 5 Mo of the leads moved by over 1 Å (up to 1.8), and the work includes whatever that rebuilding gains.", "r²SCAN": 4.93, "PBEsol": 5.38, "RPBE": 4.23}, {"member": "Cl", "note": "It has 12.5 per nm². From the bottom up, the repeat's layers of atoms around the Cl are 8 Mo / 8 Mo / 3 Cl / 4 Cl / 8 Mo / 8 Mo, with 2.2, 1.9, 3.0, 2.0 and 2.2 Å between their mean heights. One plane there is crossed by no bond of under 3.14 Å between the leads' atoms. A small or negative work, as in r²SCAN, PBEsol and RPBE, is unsure, since these methods have no long-range dispersion and only r²SCAN relaxed the gap. A negative one can mean that the rearranged halves lie lower, or that the faces repel at that gap in that method.", "r²SCAN": 0.04, "PBEsol": 0.01, "RPBE": -0.04}, {"member": "F", "note": "It has 12.5 per nm². From the bottom up, the repeat's layers of atoms around the F are 8 Mo / 8 Mo / 1 F / 6 Mo / 5 F / 6 Mo / 1 F / 8 Mo / 8 Mo, with 2.2, 1.5, 0.7, 1.3, 1.3, 0.7, 1.5 and 2.2 Å between their mean heights. The plane there that the fewest bonds between the leads' atoms cross has 24% as many as in the lower crystal, counting a bond as fading from 2.81 to 3.14 Å. A small or negative work, as in RPBE, is unsure, since these methods have no long-range dispersion and only r²SCAN relaxed the gap."}, {"member": "H", "note": "It has 12.5 per nm². From the bottom up, the repeat's layers of atoms around the H are 8 Mo / 8 Mo / 2 H / 7 Mo + 5 H (over 1.6 Å) / 8 Mo / 8 Mo, with 2.2, 1.1, 1.4, 2.0 and 2.2 Å between their mean heights. The plane there that the fewest bonds between the leads' atoms cross has 85% as many as in the lower crystal, counting a bond as fading from 2.81 to 3.14 Å.", "r²SCAN": 4.2, "PBEsol": 4.53, "RPBE": 3.54}, {"member": "N", "note": "It has 12.5 per nm². From the bottom up, the repeat's layers of atoms around the N are 8 Mo / 8 Mo / 7 N / 8 Mo / 8 Mo, with 2.2, 1.4, 1.4 and 2.2 Å between their mean heights. The plane there that the fewest bonds between the leads' atoms cross has 45% as many as in the lower crystal, counting a bond as fading from 2.81 to 3.14 Å.", "r²SCAN": 3.22, "PBEsol": 3.61, "RPBE": 2.29}, {"member": "S", "note": "It has 12.5 per nm². From the bottom up, the repeat's layers of atoms around the S are 8 Mo / 8 Mo / 4 S / 2 S / 7 Mo + 1 S / 8 Mo / 8 Mo, with 2.2, 1.8, 0.7, 1.7, 2.1 and 2.2 Å between their mean heights. One plane there is crossed by no bond of under 3.14 Å between the leads' atoms. A small or negative work, as in RPBE, is unsure, since these methods have no long-range dispersion and only r²SCAN relaxed the gap.", "r²SCAN": 0.61, "PBEsol": 0.98, "RPBE": 0.11}, {"member": "Si", "note": "It has 12.5 per nm². From the bottom up, the repeat's layers of atoms around the Si are 8 Mo / 6 Mo + 2 Si / 5 Mo + 3 Si / 6 Mo + 2 Si / 8 Mo, with 2.2, 2.1, 2.1 and 2.2 Å between their mean heights. The plane there that the fewest bonds between the leads' atoms cross has 48% as many as in the lower crystal, counting a bond as fading from 2.81 to 3.14 Å. On parting, 6 Mo of the leads moved by over 1 Å (up to 3.3), and the work includes whatever that rebuilding gains.", "r²SCAN": 3.55, "PBEsol": 3.9, "RPBE": 3.04}]}]}